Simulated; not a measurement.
{"formula": "Ca2Rh4SnSb3", "space_group": "P-4m2", "property": "Bader charges", "method": {"name": "r²SCAN, with Bader's analysis of the density", "program": "our DFT code", "known_error": "In our tests on over 100 crystals, our DFT code's and VASP's mean charges of an element differed by 0.01 e in the median, and by about 0.3 e at most, in perchlorates, where our DFT code's match a calculation with all the electrons."}, "notes": ["Sites are numbered by element in the order of the structure's list, and are given only where an element's atoms differ by 0.05 e or more.", "A Bader charge is not an oxidation state: in a salt it's usually smaller, and in an alloy it also counts how the atoms share the space.", "Our own script averages the atoms' charges, and gives any maximum of the density on a bond between two like atoms of a non-metal or metalloid to those atoms.", "Electrons between the atoms, as in an electride, count as an atom's unless the density has a maximum there.", "The values leave out spin–orbit coupling."], "values": {"mean_charges_e": {"Ca": 1.44, "Rh": -0.85, "Sn": 0.41, "Sb": 0.03}, "charges_of_unlike_sites_e": {"Rh1": -0.61, "Rh2": -0.62, "Rh3": -1.08, "Sb1": 0.07, "Sb2": 0.01}, "mean_basin_volumes_Å3": {"Ca": 14.4, "Rh": 22.4, "Sn": 20.8, "Sb": 23.9}}, "structure": {"cell": {"a": 4.4, "c": 10.888}, "sites": [["Ca", "2g", 0, 0.5, 0.2475], ["Rh", "1a", 0, 0, 0], ["Rh", "1b", 0.5, 0.5, 0], ["Rh", "2g", 0, 0.5, 0.6326], ["Sn", "1c", 0.5, 0.5, 0.5], ["Sb", "1d", 0, 0, 0.5], ["Sb", "2g", 0, 0.5, 0.8677]], "relaxed_in": "r²SCAN", "starting_structure": "a calculated one from the Alexandria database"}, "ground_state": {"method": "r²SCAN", "program": "our DFT code", "energy_above_hull_meV_per_atom": 40, "magnetic_order": "none"}, "run_times": {"this_property": ["Our DFT code, r²SCAN single point with Bader charges (10 atoms, 384 k-points): 45 s on 4 vCPUs (AMD EPYC)."]}}